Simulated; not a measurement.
{"formula": "C32H24N2O2", "space_group": "C2", "property": "band gap", "method": {"name": "HSE06, without phonons or spin–orbit coupling, but for the values that name the coupling", "program": "dft", "known_error": ""}, "notes": ["Coordinates of k are in the reciprocal axes of the conventional cell."], "values": {"band_gap_eV": 2.96, "gap_type": "direct", "valence_top_at": "zone-boundary point k = (1, 0, 0)", "conduction_bottom_at": "zone-boundary point k = (1, 0, 0)", "least_direct_gap_eV": 2.96, "band_gap_with_spin_orbit_eV": 2.96}, "structure": {"cell": {"a": 20.55, "b": 4.755, "c": 14.272, "beta": 123.76}, "sites": [["C", "4c", 0.0162, 0.011, 0.4629], ["C", "4c", 0.0293, 0.9007, 0.2604], ["C", "4c", 0.0297, 0.1494, 0.6449], ["C", "4c", 0.0701, 0.2805, 0.8191], ["C", "4c", 0.0841, 0.3016, 0.9264], ["C", "4c", 0.0851, 0.359, 0.6747], ["C", "4c", 0.1019, 0.0288, 0.2762], ["C", "4c", 0.1106, 0.4486, 0.7845], ["C", "4c", 0.1285, 0.93, 0.2114], ["C", "4c", 0.1382, 0.5, 0.9983], ["C", "4c", 0.1448, 0.2348, 0.3574], ["C", "4c", 0.1632, 0.6546, 0.8586], ["C", "4c", 0.1763, 0.6775, 0.9642], ["C", "4c", 0.1978, 0.0312, 0.2286], ["C", "4c", 0.2138, 0.3381, 0.3739], ["C", "4c", 0.2407, 0.2357, 0.31], ["H", "4c", 0.0055, 0.7982, 0.8218], ["H", "4c", 0.0454, 0.7414, 0.3246], ["H", "4c", 0.0545, 0.1677, 0.953], ["H", "4c", 0.1025, 0.4421, 0.6213], ["H", "4c", 0.0949, 0.7694, 0.1483], ["H", "4c", 0.1249, 0.3131, 0.4088], ["H", "4c", 0.152, 0.5175, 0.0832], ["H", "4c", 0.1931, 0.7927, 0.8337], ["H", "4c", 0.2174, 0.8334, 0.0222], ["H", "4c", 0.205, 0.816, 0.6751], ["H", "4c", 0.2183, 0.9511, 0.1782], ["H", "4c", 0.2469, 0.4978, 0.4373], ["O", "4c", 0.0758, 0.8728, 0.4968], ["N", "4c", 0.0204, 0.1052, 0.7327]], "relaxed_in": "r²SCAN+rVV10", "starting_structure": "a measured one from the Crystallography Open Database"}, "ground_state": {"method": "r²SCAN+rVV10", "program": "dft", "energy_above_hull_meV_per_atom": 196, "band_gap_eV": 2.27, "magnetic_order": "none"}, "notes_on_the_results": {"notes": ["Spin–orbit coupling doesn't change the gap in r²SCAN on this structure, and so is taken not to change HSE06's.", "The remaining notes are on the crystal's structure and ground state.", "Its volume ends 6% smaller than in the measured structure from which it began. The calculation leaves out thermal and zero-point expansion."]}, "run_times": {"this_property": ["HSE06 single point with band energies (60 atoms, 24 k-points, bands at 3 k-points): 30 s on 32 vCPUs (AMD EPYC).", "r²SCAN single point, 2 runs (60 atoms): 7 s (24 k-points) and 25 s (81 k-points) on 16 vCPUs (AMD EPYC).", "r²SCAN single point with band energies, 2 runs (60 atoms, 24 k-points): 14 s (bands at 12 k-points) and 21 s (bands at 35 k-points) on 16 vCPUs (AMD EPYC).", "r²SCAN+SOC single point with band energies (60 atoms, 24 k-points, with a search for the band edges over many further k-points): 96 s on 16 vCPUs (AMD EPYC).", "Together these used 59 vCPU-minutes.", "Of these, the runs added for a study of the band edges with spin–orbit coupling (methods run: r²SCAN, r²SCAN+SOC) used 43 vCPU-minutes.", "A calculation may also rest on runs that weren't added for it."]}}